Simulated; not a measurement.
{"fragment": "OOH", "formula": "HO2", "covered_by": "CO*, 14 in the cell, or 12.5 a nm²", "face": "Mo(110)", "about": "Part of a network of reactions for the thermal atomic layer deposition of Mo on itself. The slab was cut from the crystal at rev-vdW-DF2's lattice (a = 3.149 Å), and is 6.7 Å thick, with its lowest 50% of atoms held. In rev-vdW-DF2's tests of this slab with Cl, CO and an adatom, a finer k-mesh than the energies' moved an energy of adsorption by up to 0.03 eV (1.5%), a wider cell (where the site was the same) by 0.02 eV (0.8%), and more held layers by 0.02 eV (0.9%), where the percentages are of those energies' mean size. ", "method": "Plane-wave PAW DFT in our DFT code. rev-vdW-DF2 made the structures and vibrations, from starts that learned potentials proposed, and r²SCAN+rVV10, optB88-vdW and RPBE are single points on those structures. optB88-vdW is close kin to rev-vdW-DF2, so their agreement shows little. RPBE has no dispersion, so it binds large fragments too weakly, to the slab and to each other. A star marks what is adsorbed. Energies are electronic, with no zero-point energy unless they say so. PET-MAD ran with D3 dispersion. The slab is Mo64, with its lowest 32 atoms held, in a cell of 1.12 nm² by 22.5 Å, with a dipole correction. Its k-mesh is 2×2 shifted for structures and 3×3 for energies, which are extrapolated from a Gaussian smearing of 0.2 eV. Each energy had a search for lower electronic states. rev-vdW-DF2's also tested for a magnet, and the other methods have spin only where it found one. In a bond or a structure the slab's atoms are marked (s) and the layer's (l), and z is from the slab's highest atom under the layer alone. Atoms count as bonded within 1.22 times the sum of their covalent radii plus 0.1 Å, and hollows of different stacking aren't told apart. The layer's copies are spectators, and whatever the equation names is added to them. Every structure has that same count, which stay whole on the slab but are arranged anew, and its energy is taken against the layer alone, as its own search arranged it, which needn't be the lowest way. What is added can squeeze the spectators into the rest of a small cell, which can cost more than on a wide face at this coverage. Only a metal atom that is added, bare or in a complex, may bond to spectators, and not if one of its ligands is their like. Any other bond to one counts as another species, and so as another step. Whether such a layer would form, or last at a process's temperature, isn't tested here.", "the_layer_alone_in_rev-vdW-DF2": {"copies_by_their_bonds": {"C to 1 Mo": 6, "C to 2 Mo": 4, "C to 3 Mo": 4}}, "known_errors": ["Against 9 binding energies of H, O and small molecules on Ru, Rh and Ir, derived from measurements, the mean absolute error was 0.33 eV (29% of the mean size) in rev-vdW-DF2, 0.49 (43%) in r²SCAN+rVV10, 0.33 (29%) in optB88-vdW and 0.29 (25%) in RPBE. In rev-vdW-DF2, all of them were too strong. RPBE's error is mostly that of NH₃ and two alkanes, which it binds too weakly or not at all. In rev-vdW-DF2, 7 differences between them of over 0.2 eV (0.61 on average) were 25% off, and 100% had the right sign. So rev-vdW-DF2 missed our pass mark (0.2 eV and 25%, with differences under 50% off and 85% right in sign). Trends between faces are barely tested. No measured case had a halogen, a precursor or a large ligand, or was on Mo or a compound.", "That check is of clean faces. Among spectators only two values were checked, water's binding among O on Ru and CO's barrier to burning among O on Rh (with 0.44 of a layer, against the measured 0.5), and the mean absolute error was 0.18 eV (20% of the mean size) in rev-vdW-DF2, 0.33 (37%) in r²SCAN+rVV10, 0.18 (21%) in optB88-vdW and 0.27 (30%) in RPBE. These are too few for a pass.", "A lower arrangement may exist. A fragment that is no step's reactant has seldom had such a start.", "Of 161 random states and tops on covered faces, a search twice as long from another seed found one lower by over 0.1 eV for 29 (18%), by 1.12 eV at most, and only a higher one for 25. It found one for 1 of the 2 that had none.", "In 14 random cases with no spin in the narrower cells, VASP's r²SCAN+rVV10 gave the saddles' heights over their two ends within 0.008 eV of this program's on average (1.0% of their mean size), and 0.04 eV at worst."], "search": "The learned potential PET-MAD relaxed 56 starts, and then 32 changes to the lowest. Some were set aside, as it broke up (18 starts); it bonded to a spectator (4 starts); two spectators came within bonding distance (1 start). Another learned potential relaxed the lowest again. DFT relaxed 5 of the proposed structures.", "outcome": "No minimum was found in which it and the layer both stay whole, with no bond between them that would count as another species. In rev-vdW-DF2 the lowest of the starts that broke gave OH* + O*.", "run_times": ["a search for a fragment's layers with the learned potential PET-MAD (104 atoms): 2,762 s on 16 vCPUs (AMD EPYC).", "anneals by molecular dynamics, and relaxations with a learned potential, and not DFT (92 atoms): 118 s on one shared H100.", "relaxations with a learned potential, and not DFT, 2 runs (92 to 95 atoms): 1 to 2 s each on one shared H100.", "rev-vdW-DF2 relaxation of a slab in our DFT code, 9 runs (92 to 95 atoms): 68 to 844 s each on 16 vCPUs (AMD EPYC, Intel Xeon).", "rev-vdW-DF2 single point on a slab in our DFT code, with a search for lower electronic states, 2 runs (92 atoms): 21 to 300 s each on 16 vCPUs (AMD EPYC).", "a search for a fragment's poses with the learned potential PET-MAD (67 atoms): 119 s on 16 vCPUs (AMD EPYC).", "a search for a fragment's poses among spectators with the learned potential PET-MAD (95 atoms): 432 s on 16 vCPUs (AMD EPYC).", "r²SCAN+rVV10 single point on a slab in our DFT code, with a search for lower electronic states (92 atoms): 139 s on 16 vCPUs (AMD EPYC).", "optB88-vdW single point on a slab in our DFT code, with a search for lower electronic states (92 atoms): 37 s on 16 vCPUs (AMD EPYC).", "RPBE single point on a slab in our DFT code, with a search for lower electronic states (92 atoms): 37 s on 16 vCPUs (AMD EPYC)."]}